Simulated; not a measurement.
{"compound": "Mg2(hmds)2(C7H12N3)2", "formula": "C26H60Mg2N8Si4", "g_per_mol": 645.8, "ligands_with_charges_guessed_from_their_bond_lengths": {"hmds": "C[Si](C)(C)[N-][Si](C)(C)C, bound by 1 N", "C7H12N3": "C1CN=C2[N-]CCCN2C1, bound by 2 N to 2 metal atoms"}, "crystal": "The start is a measured structure (at 173 K, Benjamin M. Day et al., 2011, doi:10.1039/c0cc04789a; COD 7106281). Some of its sites were disordered, and only one of each was kept. As it's used here, it's in Pbca and is made of molecules, with 4 C26H60Mg2N8Si4 in a primitive cell.", "method": "Plane-wave PAW DFT in VASP 6.6.1, at 520 eV, without spin–orbit coupling. rev-vdW-DF2 relaxed the crystal, with its cell and in its starting symmetry unless a mode at Γ proved clearly unstable, and the free molecule. r²SCAN-D4, r²SCAN+rVV10 and, in all but the dearest crystals, PBE0-D4 are single points on those structures. The compound is taken to stay this crystal and to evaporate whole: melting, other crystal forms, the loss of a ligand and decomposition weren't calculated, so a value doesn't show that it can be sublimed. Each molecule is in a cube that keeps it over 9 Å from its images, with a dipole correction. The crystal's k-mesh is 2×1×1 for its energies, in a primitive cell of 12.2×16.6×17.9 Å, and repeats over at least 10.5 Å for its relaxation. PBE0's exact exchange is cut off at 7 Å in both phases. No other size of molecule was tried in the vapour. Its vibrations weren't calculated, so it has no vapour pressure, and the crystal's stability is untested.", "known_errors": ["In a check against measurements, rev-vdW-DF2 met our marks for enthalpies and temperatures, but missed our mark for changes between like compounds. They're mostly halides, carbonyls, cyclopentadienyls and β-diketonates, with no amide or alkoxide. Some vibrations, single points and gases' shapes were redone after its first scores.", "On 69 measured crystals the enthalpy's mean error was 13% in rev-vdW-DF2, 13% in r²SCAN-D4, 19% in r²SCAN+rVV10 and 11% in PBE0-D4, with biases of +8%, +3%, +17% and +3%. Part of that is the measurements', as two of one compound differ by 13% on average, in the 39 that have several. In rev-vdW-DF2 the change between 92 like pairs was off by 14 kJ/mol (81% of its mean size), with the right sign in 40 of the 53 changes of 10 kJ/mol or more.", "On 29, the kelvins at which a measured pressure is reached were off by 8%, 12%, 8% and 12%, in that order of methods, and the pressures by a mean 1.0, 1.6, 1.0 and 1.7 powers of ten. For the 16 metal-organics, hypothetical packings included, log10 of the calculated pressure over the measured one averaged +1.2, +1.9, +0.1 and +2.4, and 9 M(acac)3's entropies of sublimation were 12 to 20% too high, which r²SCAN+rVV10's high enthalpies offset.", "Hypothetical packings were off by 24% in 25 enthalpies and 15% in 6 temperatures, in rev-vdW-DF2. The worst temperature, ZrBr4's, was off by -44%.", "A second DFT program, our DFT code, repeated 44 early crystals' static energies on the same structures. It differed by a mean 1.5% in r²SCAN+rVV10, but was always lower in rev-vdW-DF2: by 4 to 7% for compounds with carbon, and by up to 18% for halides.", "In small crystals, 680 eV (six tested) or finer grids (five) moved the static energies by 0.6% at most. Another 3 Å on the least vacuum and the mesh's least repeat (eleven) moved them by up to 0.3%, or 2% in SbI3. A larger cell for the vibrations moved six crystals' entropies by up to 1.6%, and their lowest optical modes by up to 7%, but in 39 whose first cell had forces of over 0.04 eV/Å it moved the entropy by up to 6%, and in 17 of those a low mode by 10 to 58%. ", "For a random 30 early molecules of over 35 atoms, a longer search of the gas's shapes, from another seed, gained at most 0.6 kJ/mol (0.3% of the static energy). "], "spin": {"net_unpaired_electrons": "0", "about": "No other spin of the crystal's own molecule was calculated. The monomer's spin was chosen separately."}, "sublimation": [{"change": "Mg2(hmds)2(C7H12N3)2, crystal → Mg2(hmds)2(C7H12N3)2, gas", "static_energy_kJ_per_mol": {"rev-vdW-DF2": 198.3, "r²SCAN-D4": 176.1, "r²SCAN+rVV10": 202.0, "PBE0-D4": 168.2, "range": "33.8 kJ/mol, 18% of their mean size"}, "enthalpy_at_298_K_kJ_per_mol_guessed_as_2RT_less": {"rev-vdW-DF2": 193.3, "r²SCAN-D4": 171.1, "r²SCAN+rVV10": 197.1, "PBE0-D4": 163.2, "range": "33.9 kJ/mol, 19% of their mean size"}}, {"change": "1/2 Mg2(hmds)2(C7H12N3)2, crystal → MgC13H30N4Si2 (the monomer), gas", "static_energy_kJ_per_mol": {"rev-vdW-DF2": 200.2, "r²SCAN-D4": 191.8, "r²SCAN+rVV10": 206.7, "PBE0-D4": 188.7, "range": "18.0 kJ/mol, 9% of their mean size"}, "enthalpy_at_298_K_kJ_per_mol_guessed_as_2RT_less": {"rev-vdW-DF2": 195.3, "r²SCAN-D4": 186.8, "r²SCAN+rVV10": 201.7, "PBE0-D4": 183.8, "range": "17.9 kJ/mol, 9% of their mean size"}}], "parts_of_the_first_static_energy_kJ_per_mol": {"parting_the_rigid_molecules_in_rev-vdW-DF2": 206.6, "their_relaxing_in_the_gas_in_rev-vdW-DF2": -8.4, "the_D4_term_of_r²SCAN-D4": 124.4, "the_D4_term_of_PBE0-D4": 193.6}, "in_rev-vdW-DF2": {"mean_bonds_Å": {"measured": {"Mg–N": 2.089, "Mg to Mg (bridged, and perhaps no bond)": 2.928}, "relaxed_crystal": {"Mg–N": 2.095, "Mg to Mg (bridged, and perhaps no bond)": 2.908}, "gas": {"Mg–N": 2.096, "Mg to Mg (bridged, and perhaps no bond)": 2.942}}, "crystal": {"density_g_per_cm3": 1.188, "short_contacts_between_molecules_Å": {"H···H": 2.06, "C···H": 2.74, "N···H": 2.9, "Mg···C": 4.21}, "space_group": "Pbca", "hall_symbol": "-P 2ac 2ab", "cell_Å_and_degrees": [12.179, 16.606, 17.852, 90.0, 90.0, 90.0], "fractional_sites": "Si 0.4628 0.5950 0.7096; Si 0.3920 0.4220 0.7360; Mg 0.4825 0.4709 0.5759; N 0.7507 0.3789 0.5087; N 0.5591 0.3684 0.5330; N 0.4429 0.4975 0.6807; N 0.6297 0.4928 0.5093; C 0.7729 0.2942 0.5270; C 0.5706 0.2811 0.5329; C 0.8477 0.4272 0.4906; C 0.6782 0.2565 0.5703; C 0.8157 0.5087 0.4584; C 0.7265 0.5452 0.5078; C 0.3353 0.6587 0.6998; C 0.5096 0.6045 0.8105; C 0.5737 0.6442 0.6512; C 0.4998 0.3804 0.8022; C 0.2704 0.4542 0.7948; C 0.3436 0.3355 0.6756; C 0.6489 0.4115 0.5164; H 0.8496 0.2919 0.5599; H 0.7880 0.2608 0.4742; H 0.5687 0.2572 0.4747; H 0.4999 0.2543 0.5623; H 0.8981 0.3928 0.4503; H 0.8974 0.4350 0.5422; H 0.6883 0.1906 0.5715; H 0.6782 0.2777 0.6289; H 0.7839 0.5015 0.4008; H 0.8887 0.5479 0.4560; H 0.7594 0.5552 0.5649; H 0.7013 0.6050 0.4868; H 0.2677 0.6358 0.7351; H 0.3056 0.6593 0.6413; H 0.3514 0.7217 0.7163; H 0.4499 0.5791 0.8505; H 0.5215 0.6687 0.8248; H 0.5889 0.5737 0.8190; H 0.6521 0.6117 0.6571; H 0.5872 0.7067 0.6702; H 0.5522 0.6461 0.5911; H 0.5344 0.4288 0.8373; H 0.5685 0.3536 0.7705; H 0.4667 0.3334 0.8397; H 0.2923 0.5046 0.8321; H 0.2402 0.4046 0.8305; H 0.2010 0.4743 0.7598; H 0.2679 0.3509 0.6447; H 0.3251 0.2819 0.7097; H 0.4068 0.3175 0.6346"}, "gas": {"Mg2(hmds)2(C7H12N3)2": {"search": "The learned potential OrbMol-v2 relaxed 32 shaken starts, with any groups turned, and no other isomer tried. DFT relaxed the shape that it has in the crystal's start, and the potential's lowest. They ended within 0.3 kJ/mol.", "ligand_atoms_at_bonding_distance": "Mg has 4 N (×2)", "dipole_D": 0.0, "structure_Å": "Si 2.970 0.598 -2.772; Si 1.739 3.382 -2.631; Si -2.970 -0.598 2.772; Si -1.739 -3.382 2.631; Mg 0.695 1.115 -0.662; Mg -0.695 -1.115 0.662; N 1.069 1.513 3.132; N -1.069 -1.513 -3.132; N 0.132 2.163 1.043; N -0.132 -2.163 -1.043; N 1.866 1.745 -2.131; N -1.866 -1.745 2.131; N 0.999 0.063 1.227; N -0.999 -0.063 -1.227; C 0.920 2.845 3.723; C -0.920 -2.845 -3.723; C -0.304 3.414 1.644; C 0.304 -3.414 -1.644; C 1.646 0.501 4.018; C -1.646 -0.501 -4.018; C 0.731 3.908 2.652; C -0.731 -3.908 -2.652; C 1.603 -0.886 3.398; C -1.603 0.886 -3.398; C 1.982 -0.777 1.923; C -1.982 0.777 -1.923; C 2.319 -0.204 -4.362; C 4.687 1.299 -3.140; C 3.225 -0.803 -1.524; C 2.990 4.497 -1.757; C 1.946 3.625 -4.498; C 0.015 4.059 -2.222; C -2.319 0.204 4.362; C -4.687 -1.299 3.140; C -3.225 0.803 1.524; C -2.990 -4.497 1.757; C -1.946 -3.625 4.498; C -0.015 -4.059 2.222; C 0.725 1.267 1.837; C -0.725 -1.267 -1.837; H 1.823 3.049 4.326; H 0.060 2.837 4.421; H -1.823 -3.049 -4.326; H -0.060 -2.837 -4.421; H -1.283 3.286 2.152; H -0.457 4.159 0.849; H 1.283 -3.286 -2.152; H 0.457 -4.159 -0.849; H 1.089 0.522 4.973; H 2.691 0.793 4.246; H -1.089 -0.522 -4.973; H -2.691 -0.793 -4.246; H 0.417 4.853 3.123; H 1.685 4.091 2.127; H -0.417 -4.853 -3.123; H -1.685 -4.091 -2.127; H 0.583 -1.299 3.472; H 2.287 -1.554 3.947; H -0.583 1.299 -3.472; H -2.287 1.554 -3.947; H 3.006 -0.359 1.825; H 2.004 -1.768 1.441; H -3.006 0.359 -1.825; H -2.004 1.768 -1.441; H 2.144 0.549 -5.148; H 1.360 -0.712 -4.165; H 3.023 -0.953 -4.763; H 4.664 2.092 -3.904; H 5.359 0.506 -3.507; H 5.138 1.726 -2.229; H 3.742 -0.437 -0.621; H 3.849 -1.601 -1.961; H 2.277 -1.271 -1.205; H 4.023 4.178 -1.972; H 2.851 4.449 -0.664; H 2.891 5.552 -2.065; H 2.944 3.324 -4.856; H 1.805 4.685 -4.767; H 1.200 3.036 -5.057; H -0.751 3.656 -2.904; H -0.002 5.157 -2.323; H -0.299 3.828 -1.191; H -3.023 0.953 4.763; H -2.144 -0.549 5.148; H -1.360 0.712 4.165; H -4.664 -2.092 3.904; H -5.359 -0.506 3.507; H -5.138 -1.726 2.229; H -3.742 0.437 0.621; H -3.849 1.601 1.961; H -2.277 1.271 1.205; H -4.023 -4.178 1.972; H -2.851 -4.449 0.664; H -2.891 -5.552 2.065; H -2.944 -3.324 4.856; H -1.805 -4.685 4.767; H -1.200 -3.036 5.057; H 0.751 -3.656 2.904; H 0.002 -5.157 2.323; H 0.299 -3.828 1.191"}, "MgC13H30N4Si2 (the monomer)": {"search": "The learned potential OrbMol-v2 relaxed 32 shaken starts, with its groups turned and its ligands swung about the metal. DFT relaxed the shape that it has in the crystal's start, and the potential's lowest. The first ended lower, by 0.8 kJ/mol.", "net_unpaired_electrons": 0, "ligand_atoms_at_bonding_distance": "Mg has 3 N", "dipole_D": 5.56, "structure_Å": "Si -0.747 -2.478 1.629; Si -2.530 -1.547 -0.752; Mg 0.016 0.029 -0.001; N 2.376 2.913 -0.635; N 1.455 0.787 -1.212; N 0.672 1.836 0.645; N -1.199 -1.467 0.323; C 3.371 2.872 -1.704; C 2.342 4.127 0.176; C 2.234 0.786 -2.432; C 0.752 2.892 1.632; C 3.591 1.449 -2.200; C 1.039 4.233 0.957; C 1.522 1.870 -0.406; C -1.870 -2.293 3.135; C -0.693 -4.310 1.175; C 1.000 -1.949 2.154; C -2.394 -2.961 -1.996; C -4.194 -1.715 0.124; C -2.542 0.077 -1.735; H 4.312 3.299 -1.312; H 3.045 3.525 -2.539; H 2.463 4.993 -0.500; H 3.208 4.136 0.868; H 1.707 1.320 -3.253; H 2.364 -0.254 -2.770; H 1.547 2.689 2.383; H -0.198 2.933 2.187; H 4.191 1.471 -3.123; H 4.148 0.871 -1.444; H 0.210 4.474 0.271; H 1.118 5.047 1.695; H -2.902 -2.601 2.902; H -1.907 -1.244 3.472; H -1.521 -2.909 3.981; H -1.697 -4.681 0.911; H -0.325 -4.922 2.015; H -0.035 -4.486 0.308; H 1.736 -2.100 1.344; H 1.353 -2.532 3.020; H 1.041 -0.886 2.459; H -2.398 -3.939 -1.489; H -1.455 -2.890 -2.570; H -3.231 -2.953 -2.714; H -4.261 -2.673 0.667; H -5.032 -1.684 -0.593; H -4.343 -0.907 0.858; H -2.700 0.952 -1.080; H -3.351 0.088 -2.484; H -1.601 0.235 -2.296"}}}, "run_times": ["r²SCAN single point on a molecule, to choose its spin, in VASP (100 atoms): 70 s on 32 vCPUs (AMD EPYC).", "rev-vdW-DF2 relaxation of a crystal and its cell in VASP (400 atoms): 2,321 s on 32 vCPUs (AMD EPYC).", "single points on a crystal, up to r²SCAN+rVV10, in VASP (400 atoms): 1,897 s on 32 vCPUs (AMD EPYC).", "single points on a crystal, up to PBE0, in VASP (400 atoms): 5,845 s on 32 vCPUs (AMD EPYC).", "rev-vdW-DF2 single point on a molecule in its crystal's shape, in VASP (100 atoms): 231 s on 32 vCPUs (Intel Xeon).", "a search of a molecule's shapes, with the learned potential OrbMol-v2, 4 runs (50 to 100 atoms): 99 to 726 s each on 8 vCPUs (AMD EPYC, Intel Xeon).", "rev-vdW-DF2 relaxation of a molecule in VASP, 2 runs (100 atoms): 1,145 to 2,336 s each on 32 vCPUs (AMD EPYC, Intel Xeon).", "single points on a molecule, up to r²SCAN+rVV10, in VASP (100 atoms): 684 s on 32 vCPUs (AMD EPYC).", "single points on a molecule, up to PBE0, in VASP (100 atoms): 2,239 s on 32 vCPUs (AMD EPYC).", "r²SCAN single point on a molecule, to choose its spin, in VASP (50 atoms): 95 s on 16 vCPUs (AMD EPYC).", "rev-vdW-DF2 relaxation of a molecule in VASP, 2 runs (50 atoms): 813 to 3,154 s each on 16 vCPUs (AMD EPYC).", "single points on a molecule, up to r²SCAN+rVV10, in VASP (50 atoms): 887 s on 16 vCPUs (AMD EPYC).", "single points on a molecule, up to PBE0, in VASP (50 atoms): 1,079 s on 16 vCPUs (AMD EPYC)."]}